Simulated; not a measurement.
{"formula": "BiMnCr2O8", "space_group": "Cmmm", "property": "magnetic ground state among collinear orders", "method": {"name": "r²SCAN+U (U = 1.7 eV on Mn and 1 eV on Cr)", "program": "dft", "known_error": "On oxides and halides with a U in our tests, it told rightly whether a magnet has a net moment or is an antiferromagnet in 158 of 184, missed measured ordered moments by 0.3 μB on average, and gave an order to 10 of 11 that really have none. Its competing phases and elements may have used any of our builds. Put on one zero, their energies agreed within 0.13 meV per atom in nine of ten, but about one magnetic run in fifty ended in another state."}, "notes": ["The moments are spins alone, and a site's is that within a sphere whose radius is about 0.4 of its atom's shortest bond.", "A label such as O1 counts that element's sites, in the structure's order.", "The values with spin–orbit coupling rest on a further run, with no atom moved and the spins started along c. All the others leave it out.", "The polarisation is averaged over about 0.1 eV."], "caution": "Some of these results are doubtful; see the notes after them.", "values": {"magnetic_order": "ferrimagnetic", "kind_of_order_is_decided_in_this_method": true, "net_moment_μB_per_formula_unit": 2.0, "magnetisation_T": 0.18, "site_moments_μB": {"Mn": -2.45, "Cr": 2.14, "O1": -0.04, "O2": -0.13}, "spin_polarisation_at_fermi_level_percent": 100, "whole_band_gap_of_the_insulating_spin_eV": 1.77, "with_spin_orbit": {"sizes_of_spin_moments_μB": {"Mn": 2.45, "Cr": 2.14}, "net_spin_moment_μB_per_formula_unit": 2.0}, "without_it_on_the_same_k_points": {"sizes_of_spin_moments_μB": {"Mn": 2.45, "Cr": 2.14}, "net_spin_moment_μB_per_formula_unit": 2.0}, "list_of_orders": [{"order": "the ground state's order (spins opposed in none of the Cr–Cr pairs at 2.90 Å, none at 3.22 Å, all of the Cr–Mn pairs at 3.52 Å and all at 3.54 Å)", "energy_meV_per_magnetic_atom": -14.9}, {"order": "spins opposed in none of the Cr–Cr pairs at 2.90 Å, all at 3.22 Å, all of the Cr–Mn pairs at 3.52 Å and all at 3.54 Å", "energy_meV_per_magnetic_atom": -3.9}, {"order": "parallel spins", "energy_meV_per_magnetic_atom": 0}, {"order": "spins opposed in all of the Cr–Cr pairs at 2.90 Å, none at 3.22 Å, half of the Cr–Mn pairs at 3.52 Å and half at 3.54 Å", "energy_meV_per_magnetic_atom": 56}]}, "structure": {"cell": {"a": 6.413, "b": 6.442, "c": 6.115}, "sites": [["Bi", "2a", 0, 0, 0], ["Mn", "2d", 0, 0, 0.5], ["Cr", "4l", 0, 0.5, 0.2642], ["O", "4g", 0.32, 0, 0], ["O", "4h", 0.3021, 0, 0.5], ["O", "8n", 0, 0.1985, 0.2732]], "relaxed_in": "r²SCAN+U (U = 1.7 eV on Mn and 1 eV on Cr)", "starting_structure": "a calculated one from the Alexandria database"}, "ground_state": {"method": "r²SCAN+U", "program": "dft", "energy_above_hull_meV_per_atom": 100}, "notes_on_the_results": {"notes": ["By their coarse meshes of k-points, the list's energies can be several meV off.", "Spins are parallel out to 3.23 Å, and opposed in all of the Cr–Mn pairs at 3.52 Å and in none of the Cr–Cr pairs at 4.55 Å.", "This is the lowest state found from 14 collinear starts. The list's distances and energies, per Mn or Cr atom, are from rougher runs with fewer k-points, on the structure relaxed from parallel spins. With the two compared states relaxed and with the full k-points, this state lies 19.0 meV per Mn or Cr atom below parallel spins. The list leaves out further states, from +3.6 up.", "The electrons with a U may settle in several states, and this is the lowest that a search found in this cell.", "It is a half-metal, with its gap in the minority spin.", "The crystal comes out as a metal with its U, which suits insulators: a U favours moments, and an order of charges or orbitals that would open a gap can be missed."]}}